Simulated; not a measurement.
{"formula": "NaNb3Cl8", "space_group": "R-3m", "property": "effective masses", "method": {"name": "r²SCAN without spin–orbit coupling or phonons, as the bare bands' conductivity masses, averaged over each edge's carriers at 300 K", "program": "The DFT code and BoltzTraP2 26.3.1", "known_error": "We have no test on magnets or on bands as narrow as its electrons' and holes', whose masses depend strongly on the functional, and whose real carriers often hop as small polarons."}, "notes": ["A carrier's mass is the harmonic mean over directions.", "The distance to the next band is the least at one k-point, among the states within 0.1 eV of the edge.", "The masses are averaged over magnetic domains.", "The moments are held in their order, which a real crystal may have lost at 300 K. Another order, even of nearly the same energy, can halve or double a heavy mass.", "Values are capped at 50 mₑ. A heavier mass is only rough, and the interpolation's noise can make it far too light.", "Coordinates of k are in the reciprocal axes of the conventional cell.", "The remaining notes are on the crystal's structure and ground state.", "r²SCAN can choose the wrong magnetic order, or give one to a crystal that really has none."], "caution": "The crystal's structure or ground state is in some doubt; see the notes after the results.", "structure": {"cell": {"a": 6.811, "c": 42.197}, "sites": [["Na", "3a", 0, 0, 0], ["Na", "3b", 0, 0, 0.5], ["Nb", "18h", 0.1347, 0.8653, 0.0882], ["Cl", "6c", 0, 0, 0.1324], ["Cl", "6c", 0, 0, 0.3903], ["Cl", "18h", 0.1648, 0.8352, 0.2122], ["Cl", "18h", 0.1646, 0.8354, 0.9524]], "relaxed_in": "r²SCAN", "starting_structure": "a calculated one from the Materials Cloud three-dimensional crystals database, as copied in the data set Massive Atomic Diversity"}, "values": {"electron_mass_mₑ": "over 50", "electron_masses_by_direction_mₑ": {"in the ab plane": "over 50", "along c": "over 50"}, "electron_density_of_states_mass_mₑ": 19, "effective_density_of_conduction_states_at_300_K_per_cm3": 2.1e+21, "conduction_bottom_at": "zone-boundary point k = (0, 0, 1.5)", "distance_to_the_next_conduction_band_of_its_spin_eV": 0.04, "hole_mass_mₑ": 4.6, "hole_masses_by_direction_mₑ": {"in the ab plane": 4.7, "along c": 4.5}, "hole_density_of_states_mass_mₑ": 3.4, "effective_density_of_valence_states_at_300_K_per_cm3": 1.6e+20, "valence_top_at": "Γ", "distance_to_the_next_valence_band_of_its_spin_eV": 0.04}, "ground_state": {"method": "r²SCAN", "program": "dft", "energy_above_hull_meV_per_atom": 35, "magnetic_order": "antiferromagnetic"}, "notes_on_the_results": {"notes": ["The conduction band comes within 0.02 eV of its bottom at Γ too.", "Electrons, whose edge lies at the zone-boundary point k = (0, 0, 1.5): 53 mₑ in the ab plane and 13000 along c, with a harmonic mean of 79. Their band comes within 0.02 eV of that edge at Γ, where the gap counts as direct. Their density-of-states mass, with all bands and valleys, is 18.9 mₑ. At the edge's own wavevector, the next band of its spin lies 0.06 eV higher. Among the states within 0.1 eV of the edge, that vertical distance falls to about 0.04 eV.", "The remaining notes are on the crystal's structure and ground state.", "In its magnetic order, a distortion shifts atoms by up to 0.02 Å, which is averaged out in the structure that is given.", "Without a U, the gap in r²SCAN of a compound with moments on an open d shell can be several times too narrow."]}, "run_times": {"this_property": ["r²SCAN single point with band energies, 5 runs (24 atoms, 128 k-points, spin-polarised): from 66 s (bands at 1 k-point) to 5.5 min (bands at 320 k-points) on 16 vCPUs (AMD EPYC), summing to 14 min.", "BoltzTraP2, band interpolation and Boltzmann transport (24 atoms, 12 bands, 77 irreducible k-points): 3 s on 4 vCPUs (Intel Xeon).", "Together these used 3.7 vCPU-hours."]}}